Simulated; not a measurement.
{"formula": "K2O2", "space_group": "Immm", "property": "relaxed structure and formation energy", "method": {"name": "r²SCAN", "program": "dft", "known_error": "On oxides and halides in our tests, it missed measured formation enthalpies by 0.07 eV per atom and volumes by 1% on average. Its competing phases and elements may have used any of our builds. Put on one zero, their energies agreed within 0.13 meV per atom in nine of ten, but about one magnetic run in fifty ended in another state."}, "notes": ["A learned potential took the relaxation's first steps, and DFT finished it. No distortion of lower symmetry was looked for, except any that an order of spins or orbitals brings, so the crystal may be unstable against one.", "The hull is built from a list of measured and predicted phases of these elements, in the same method. Most of those were relaxed by a learned potential and then loosely by DFT, which in a few left the potential's cell as it was.", "The formation energy is relative to bcc K and O₂ molecules.", "The gap in r²SCAN is typically 20 to 30% too narrow, by our tests."], "values": {"formation_energy_eV_per_atom": -1.18, "energy_above_hull_meV_per_atom": 0, "cohesive_energy_eV_per_atom": 3.03, "band_gap_eV": 2.69, "gap_is_direct": false, "least_direct_gap_eV": 2.81, "density_g_per_cm3": 2.42, "volume_Å3_per_atom": 18.94, "magnetic_order": "none", "dimensions_of_bonding": 3, "is_polar": false, "nearest_neighbours_Å": {"O–O": 1.51, "K–O": 2.67}, "neighbours": {"K": "6 O (4 at 2.67 and 2 at 2.71 Å)", "O": "1 O at 1.51 Å and 6 K (4 at 2.67 and 2 at 2.71 Å)"}, "shortest_distances_of_other_pairs_Å": {"K–K": 3.21}, "lowest_mixture_of_other_formulas": [{"formula": "K4(O2)3", "space_group": "R3c", "share_of_atoms": 0.625, "formation_energy_eV_per_atom": -1.043, "structure_is_by_analogy": true}, {"formula": "K2O", "space_group": "Fm-3m", "share_of_atoms": 0.375, "formation_energy_eV_per_atom": -1.167, "structure_is_from": "the Materials Project"}], "energy_above_that_mixture_meV_per_atom": -91}, "measured": ["Measured on K2O2 (Cmce): density 2.4 g/cm³.", "Measured on K2O2 (Cmce): formation enthalpy -494.1 kJ/mol (298.15 K).", "Measured on KO (Cmce): volume 19.10 Å³/atom (diffraction)."], "structure": {"cell": {"a": 4.004, "b": 5.641, "c": 6.709}, "sites": [["K", "4i", 0, 0, 0.2606], ["O", "4g", 0, 0.3664, 0]], "relaxed_in": "r²SCAN", "before_relaxation": {"source": "a calculated one from the Alexandria database", "space_group": "Immm", "cell": {"a": 4.087, "b": 5.691, "c": 6.848}, "sites": [["K", "4i", 0, 0, 0.2629], ["O", "4g", 0, 0.3658, 0]]}}, "notes_on_the_results": {"notes": ["Another structure of this formula, a measured one (COD 9008989) in space group Cmce, is level with the crystal, and has nearly the same volume.", "The relaxed crystal is itself among the listed phases, one built by analogy with a form of RbO.", "No moments survive from a start with parallel spins.", "The band gap is indirect, from Γ to a point near k = (0, 0.35, 0). The least direct gap lies at a point near k = (0, 0.33, 0). Here k is in the reciprocal axes of the conventional cell."]}, "run_times": {"relaxation_and_ground_state": ["The learned potential PET-MAD, first guess at the structure, which DFT may not use (4 atoms): 13 s on 4 vCPUs (AMD EPYC).", "r²SCAN single point, 2 runs (4 atoms): 7 s (144 k-points, spin-polarised) and 8 s (576 k-points) on 4 vCPUs (Intel Xeon).", "r²SCAN relaxation (4 atoms, 144 k-points, 5 steps): 7 s on 4 vCPUs (Intel Xeon).", "r²SCAN single point with band energies, 2 runs (4 atoms, 144 k-points): 5 s (bands at 27 k-points) and 8 s (bands at 116 k-points) on 4 vCPUs (Intel Xeon).", "Together these used 3.2 vCPU-minutes."]}}